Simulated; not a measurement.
{"formula": "C12H9Cl3N2Sn", "space_group": "P-1", "property": "Mössbauer parameters", "of": {"nucleus": "119Sn"}, "method": {"name": "r²SCAN+rVV10", "program": "dft", "known_error": "In our tests its isomer shifts missed 27 measured ones by 0.12 mm/s on average, and its splittings were typically a quarter off, and too large for tin(II)."}, "notes": ["The parameters are for atoms at rest. Velocities are for the γ ray of 23.87 keV. The splitting has the sign of eQVzz, for the excited level's tabulated quadrupole moment Q of −132 mb (Stone, IAEA, INDC(NDS)-0833, 2021).", "The isomer shift is against CaSnO₃ or SnO₂, from the density at the nucleus by a straight line that is fitted to the measured shifts of 27 sites. How well it ranks similar crystals hasn't been tested.", "Spin–orbit coupling is left out, which can move the gradients at and beside Sn. In our tests it moved some heavy elements' by next to nothing, and Bi's in Bi₂Se₃ by over half."], "caution": "The crystal's structure or ground state is in some doubt; see the notes after the results.", "values": {"sites": {"Sn": {"isomer_shift_mm_per_s": 1.08, "quadrupole_splitting_mm_per_s": 1.8, "Vzz_1e21_V_per_m2": -21.8, "asymmetry": 0.03, "Vzz_axis": "towards a neighbouring C"}}}, "structure": {"cell": {"a": 6.956, "b": 9.368, "c": 11.663, "alpha": 106.27, "beta": 102.86, "gamma": 102.61}, "sites": [["N", "2i", 0.2482, 0.4177, 0.4013], ["N", "2i", 0.2476, 0.5573, 0.4298], ["H", "2i", 0.2148, -0.0149, 0.095], ["H", "2i", 0.2147, 0.1208, 0.9396], ["H", "2i", 0.232, 0.1312, 0.3133], ["H", "2i", 0.2453, 0.4318, 0.611], ["H", "2i", 0.2451, 0.4005, 0.0024], ["H", "2i", 0.2578, 0.5742, 0.8282], ["H", "2i", 0.2469, 0.8459, 0.5201], ["H", "2i", 0.2575, 0.9861, 0.7346], ["H", "2i", 0.2642, 0.8497, 0.8903], ["Sn", "2i", 0.291, 0.6633, 0.2675], ["C", "2i", 0.2227, 0.1072, 0.1218], ["C", "2i", 0.2236, 0.1833, 0.0351], ["C", "2i", 0.2331, 0.1874, 0.2437], ["C", "2i", 0.239, 0.3418, 0.0701], ["C", "2i", 0.2442, 0.3447, 0.2778], ["C", "2i", 0.2492, 0.553, 0.6396], ["C", "2i", 0.2485, 0.631, 0.553], ["C", "2i", 0.2493, 0.4219, 0.1915], ["C", "2i", 0.2547, 0.6328, 0.7601], ["C", "2i", 0.2489, 0.7864, 0.5873], ["C", "2i", 0.2585, 0.7889, 0.7951], ["C", "2i", 0.2542, 0.8649, 0.7084], ["Cl", "2i", 0.0202, 0.7739, 0.2769], ["Cl", "2i", 0.3617, 0.7351, 0.0947], ["Cl", "2i", 0.3966, 0.1696, 0.5829]], "relaxed_in": "r²SCAN+rVV10", "starting_structure": "a measured one from the Crystallography Open Database"}, "ground_state": {"method": "r²SCAN+rVV10", "program": "dft", "energy_above_hull_meV_per_atom": 290, "magnetic_order": "none"}, "notes_on_the_results": {"notes": ["By Löwdin's projections, Sn's valence shell holds 1.08 s and 1.73 p electrons, of which the p orbital along the axis of Vzz holds 0.64 electrons, and the two across it 0.55 each on average. These counts move charge from anions to cations, so they compare only between sites with like neighbours, and to about 0.03 electron. In our tests an imbalance of under 0.2 electron followed the gradient poorly. In a few test crystals an s electron was worth about +3.6 mm/s of shift, and a p electron −0.4.", "The remaining notes are on the crystal's structure and ground state.", "In our tests on crystals of molecules, so narrow a gap in r²SCAN+rVV10 was typically 25 to 40% narrower than HSE06's, which may itself be too narrow."]}, "run_times": {"this_property": ["r²SCAN+rVV10 single point with electric field gradients (54 atoms, 72 k-points): 36 s on 16 vCPUs (Intel Xeon).", "r²SCAN+rVV10 single point (54 atoms, 72 k-points): 34 s on 16 vCPUs (AMD EPYC).", "Together these used 19 vCPU-minutes."]}}